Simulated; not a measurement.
{"formula": "Rh2HfIn", "space_group": "Fm-3m", "property": "magnetic ground state among collinear orders", "method": {"name": "r²SCAN", "program": "dft", "known_error": "On metals with no moment on V to Ni or in an f shell in our tests, it told rightly whether a magnet has a net moment or is an antiferromagnet in 4 of 7, gave moments to 7 of 18 that have no magnetic order, and made weak magnets' moments several times too large. Its competing phases and elements may have used any of our builds. Put on one zero, their energies agreed within 0.13 meV per atom in nine of ten, but about one magnetic run in fifty ended in another state."}, "notes": ["The moments are spins alone, and a site's is that within a sphere whose radius is about 0.4 of its atom's shortest bond.", "The values with spin–orbit coupling rest on a further run, with no atom moved and the spins started along c. All the others leave it out.", "The polarisation is averaged over about 0.1 eV."], "caution": "Some of these results are doubtful; see the notes after them.", "values": {"magnetic_order": "ferromagnetic", "kind_of_order_is_decided_in_this_method": false, "net_moment_μB_per_formula_unit": 0.46, "magnetisation_T": 0.081, "site_moments_μB": {"Rh": 0.22}, "spin_polarisation_at_fermi_level_percent": 5, "with_spin_orbit": {"sizes_of_spin_moments_μB": {"Rh": 0.16}, "net_spin_moment_μB_per_formula_unit": 0.34}, "without_it_on_the_same_k_points": {"sizes_of_spin_moments_μB": {"Rh": 0.21}, "net_spin_moment_μB_per_formula_unit": 0.45}, "list_of_orders": [{"order": "parallel spins", "energy_meV_per_magnetic_atom": 0}, {"order": "no moments", "energy_meV_per_magnetic_atom": 7.2}]}, "structure": {"cell": {"a": 6.439}, "sites": [["Rh", "8c", 0.25, 0.25, 0.25], ["Hf", "4a", 0, 0, 0], ["In", "4b", 0.5, 0.5, 0.5]], "relaxed_in": "r²SCAN", "starting_structure": "a calculated one from the Materials Project"}, "ground_state": {"method": "r²SCAN", "program": "dft", "energy_above_hull_meV_per_atom": 23}, "notes_on_the_results": {"notes": ["By their coarse meshes of k-points, the list's energies can be several meV off.", "The crystal lies 23 meV per atom above another structure of this formula, one from OQMD in space group I4/mmm.", "The magnetic order is undecided, since the lowest states are too close to rank with confidence. One of them has no moments, and the values are for another. DFT often gives a metal weak moments that the real one lacks, so this one's may not be real.", "This is the lowest state found from seven collinear starts. The list's distances and energies, per Rh, are from rougher runs with fewer k-points, on the structure relaxed from parallel spins. With the two compared states relaxed and with the full k-points, the best other state lies 2.9 meV per Rh higher."]}}